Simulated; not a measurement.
{"formula": "SrGe2F6", "space_group": "C2/m", "property": "phonon spectrum", "method": {"name": "harmonic phonons by finite displacements in r²SCAN+rVV10", "program": "Our DFT code for the forces and phonopy 4.13 for the interpolation, with our own scripts for the force constants and sums", "known_error": "In our tests of r²SCAN, 11 of 136 crystals with a measured structure had an imaginary mode, and in 7 crystals whose lowest mode was at 20i to 73i cm⁻¹, VASP's lay within 9 cm⁻¹ of it."}, "notes": ["The force constants are from frozen waves at 9 distinct wavevectors, on a superlattice that is at least 13 Å across.", "The LO–TO splitting is from Born charges and ε∞ found by perturbation theory in our DFT code with r²SCAN.", "The optical frequencies at Γ are without the shift of the longitudinal modes.", "The zone's boundary is listed only where a wave doubles the cell.", "The dispersion's lines are in the reciprocal axes of the conventional cell, and run from Γ up to the wave that doubles the primitive cell. A point with * is interpolated, which is least sure for the lowest branches, and can make a real mode imaginary. At ζ = 0 the longitudinal modes have their shift for that direction.", "A negative frequency is an imaginary one.", "Wavevectors q are in the reciprocal axes of the conventional cell.", "The remaining notes are on the crystal's structure and ground state.", "The gap of a halide in r²SCAN+rVV10 is typically 25 to 35% too narrow, by our tests."], "caution": "Some of these results are doubtful; see the notes after them.", "values": {"has_imaginary_modes": true, "most_imaginary_frequency_cm-1": -22, "most_imaginary_at": "q = (1, 0, 1/2)", "highest_frequency_cm-1": 590, "optical_frequencies_at_gamma_cm-1": [27, 71, 77, 87, 110, 127, 134, 164, 165, 178, 179, 186, 237, 239, 246, 254, 291, 319, 372, 425, 478, 494, 518, 547], "highest_longitudinal_frequency_at_gamma_cm-1": 588, "frequencies_at_zone_boundary_cm-1": {"q = (1, 0, 1/2)": [-22, 33, 47, 77, 78, 78, 84, 103, 120, 140, 164, 171, 173, 180, 182, 225, 235, 249, 269, 308, 318, 379, 428, 475, 480, 544, 573], "q = (1/2, 1/2, 0)": [31, 55, 60, 66, 75, 80, 109, 114, 126, 129, 140, 145, 167, 177, 196, 230, 245, 262, 263, 306, 312, 402, 426, 483, 518, 546, 552], "q = (1, 0, 0)": [40, 48, 53, 74, 78, 87, 93, 108, 114, 124, 125, 156, 184, 196, 196, 207, 244, 265, 267, 298, 320, 360, 466, 498, 507, 510, 557], "q = (0, 0, 1/2)": [46, 64, 74, 86, 87, 91, 102, 104, 105, 132, 132, 135, 193, 195, 203, 209, 251, 259, 264, 306, 317, 373, 416, 473, 482, 552, 582], "q = (1/2, 1/2, 1/2)": [55, 65, 67, 72, 80, 87, 93, 102, 124, 130, 144, 147, 163, 183, 202, 227, 236, 257, 265, 310, 315, 389, 414, 470, 504, 544, 569]}, "dispersion_cm-1": {"(ζ, 0, 0)": {"ζ = 0": [0, 0, 0, 27, 71, 77, 89, 110, 127, 158, 165, 175, 178, 179, 186, 237, 239, 246, 254, 292, 319, 425, 478, 484, 494, 518, 547], "ζ = 1/2*": [28, 39, 43, 63, 70, 85, 92, 106, 115, 136, 149, 164, 169, 191, 197, 224, 245, 257, 258, 296, 320, 399, 472, 491, 500, 516, 550], "ζ = 1": [40, 48, 53, 74, 78, 87, 93, 108, 114, 124, 125, 156, 184, 196, 196, 207, 244, 265, 267, 298, 320, 360, 466, 498, 507, 510, 557]}, "(0, ζ, 0)": {"ζ = 0": [0, 0, 0, 27, 75, 77, 87, 110, 127, 134, 164, 172, 178, 186, 223, 237, 239, 246, 258, 291, 319, 372, 425, 494, 518, 547, 573], "ζ = 1/2*": [37, 43, 56, 71, 72, 80, 105, 107, 120, 128, 147, 161, 169, 178, 192, 222, 257, 258, 267, 304, 314, 369, 443, 481, 517, 540, 566], "ζ = 1": [40, 48, 53, 74, 78, 87, 93, 108, 114, 124, 125, 156, 184, 196, 196, 207, 244, 265, 267, 298, 320, 360, 466, 498, 507, 510, 557]}, "(0, 0, ζ)": {"ζ = 0": [0, 0, 0, 27, 71, 77, 89, 110, 127, 155, 165, 178, 179, 184, 186, 237, 239, 246, 254, 312, 319, 372, 425, 478, 494, 547, 587], "ζ = 1/4*": [37, 43, 49, 57, 77, 87, 97, 98, 117, 145, 152, 159, 184, 189, 195, 222, 246, 257, 258, 307, 319, 371, 423, 477, 487, 550, 583], "ζ = 1/2": [46, 64, 74, 86, 87, 91, 102, 104, 105, 132, 132, 135, 193, 195, 203, 209, 251, 259, 264, 306, 317, 373, 416, 473, 482, 552, 582]}}, "density_of_states": {"bin_width_cm-1": 40, "percent_of_modes": [3, 14, 15, 11, 11, 6, 10, 7, 0, 3, 3, 4, 4, 5, 3], "percent_imaginary": 0.1}, "mean_frequency_cm-1": null, "zero_point_energy_meV_per_atom": null, "vibrational_entropy_J_per_K_mol_atoms": null, "isochoric_heat_capacity_J_per_K_mol_atoms": null}, "structure": {"cell": {"a": 9.861, "b": 6.725, "c": 4.412, "beta": 79.77}, "sites": [["Sr", "2a", 0, 0, 0], ["Ge", "4i", 0.3339, 0, 0.4411], ["F", "4i", 0.1417, 0, 0.4185], ["F", "8j", 0.1388, 0.3026, 0.8517]], "relaxed_in": "r²SCAN+rVV10", "starting_structure": "a calculated one from the Alexandria database"}, "ground_state": {"method": "r²SCAN+rVV10", "program": "our DFT code", "energy_above_hull_meV_per_atom": 96, "magnetic_order": "none"}, "notes_on_the_results": {"notes": ["There are imaginary modes at 2 of the 9 wavevectors that were calculated. The lowest calculated mode is 22i cm⁻¹ at q = (1, 0, 1/2). It has 94% of its kinetic energy on F. F moves furthest. So the crystal would probably distort at 0 K, unless zero-point motion prevents it. Heat can make such a structure stable, which harmonic phonons can't show.", "The sums over the modes don't count as values, since they need every mode to be real. With every imaginary mode taken as a real one of the same size, the sums over the zone give a mean frequency of 229 cm⁻¹, a zero-point energy of 42.7 meV per atom, and at 298 K an entropy of 30.7 and a heat capacity of 21.9 J/(K·mol of atoms). The lowest gap in the spectrum runs from 269 to 291 cm⁻¹.", "The remaining notes are on the crystal's structure and ground state.", "The crystal's relaxation moved far from the starting structure.", "The crystal's strongest bonds, judged by their lengths, formed layers before its relaxation, and now form a three-dimensional network."]}, "run_times": {"this_property": ["Our DFT code, r²SCAN+rVV10 single point, 76 runs: from 9 s (9 atoms, 64 k-points) to 22 s (18 atoms, 32 k-points) on 4 vCPUs (AMD EPYC), summing to 22 min.", "Our DFT code, r²SCAN+rVV10 single point, 30 runs (36 atoms, 16 k-points): 7 to 21 s each on 16 vCPUs, summing to 6.6 min.", "Our DFT code, r²SCAN DFPT permittivity and Born charges with their ground state (9 atoms, 64 k-points, further k-points of its own for the field's response): 10 s on 16 vCPUs (AMD EPYC).", "phonopy, phonon spectrum and thermal properties from given force constants (9 atoms): 4 s on 4 vCPUs (AMD EPYC).", "phonopy, phonon density of states from given force constants (9 atoms): 3 s on 4 vCPUs (AMD EPYC).", "phonopy, phonon dispersion from given force constants (9 atoms): 2 s on 4 vCPUs (AMD EPYC).", "Together these used 3.3 vCPU-hours."]}}